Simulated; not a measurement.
{"formula": "BaPbZn2F8", "space_group": "I-4", "property": "spin–orbit splittings at the band edges", "method": {"name": "r²SCAN with spin–orbit coupling", "program": "dft", "known_error": "In our tests on 11 semiconductors with no atom heavier than tellurium, r²SCAN's split-off energies were typically 5% under the measured ones (in Carrier and Wei, arXiv:cond-mat/0403409), while its gaps are usually too narrow, and its spin splittings have had only one test against measurement (Sakano et al., arXiv:1205.3005)."}, "notes": ["The bands, and so the gap, were made self-consistent with spin–orbit coupling, with no atom moved.", "Coordinates of k are in the reciprocal axes of the conventional cell.", "The remaining notes are on the crystal's structure and ground state.", "Without spin–orbit coupling, the gap in r²SCAN of a halide of Tl or Pb is typically about 10% too narrow.", "With spin–orbit coupling a gap in r²SCAN is usually too narrow, so it needn't be nearer the real one than the gap without."], "values": {"r²SCAN_gap_without_the_coupling_eV": 5.43, "r²SCAN_gap_with_the_coupling_eV": 5.09, "valence_top_at": "near k = (0.27, 0.02, 1)", "conduction_bottom_at": "zone-boundary point k = (0, 0, 1)", "valence_spin_splitting_meV": 11, "conduction_spin_splitting_meV": 0, "conduction_spin_splitting_coefficient_α_eV_Å": 0.07}, "structure": {"cell": {"a": 5.583, "c": 12.128}, "sites": [["Ba", "2a", 0, 0, 0], ["Pb", "2c", 0, 0.5, 0.25], ["Zn", "2b", 0, 0, 0.5], ["Zn", "2d", 0, 0.5, 0.75], ["F", "8g", 0.1461, 0.2496, 0.4147], ["F", "8g", 0.1639, 0.7463, 0.83]], "relaxed_in": "r²SCAN", "starting_structure": "a calculated one from the Alexandria database"}, "ground_state": {"method": "r²SCAN", "program": "dft", "energy_above_hull_meV_per_atom": 46, "magnetic_order": "none"}, "notes_on_the_results": {"notes": ["Without the coupling, neither edge is a threefold level that lies clear of the other bands, so no split-off energy is given.", "Spins at the valence edge: the band's two branches lie 11 meV apart. The edge is a valley away from the k-points at which time reversal makes them meet, so it has no linear coefficient.", "Spins at the conduction edge: the band's two branches lie within 1 meV of each other. Near the zone-boundary point k = (0, 0, 1) they part by 2αk, with a linear coefficient α of 0.07 eV Å across [0 0 1] and next to nothing along it. The spins turn the opposite way to k as k goes round the point, in Dresselhaus's pattern. Their component along any one axis makes up at most 50% of their squared length, with each direction of k weighted by its splitting squared. Rashba's pattern makes up 0% of the spins' squared length, with the same weights."]}, "run_times": {"this_property": ["r²SCAN+SOC single point with band energies (12 atoms, 4×4×4 k-mesh, with a search for the band edges over many further k-points): 13 s on 16 vCPUs (AMD EPYC)."]}}